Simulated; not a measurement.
{"film": "amorphous Si₄O₅N₂", "guest": "Ni", "charge": "+1", "method": "Plane-wave PAW DFT in our DFT code, at Γ, in fixed periodic cells with one added atom of the guest. Many starts were proposed by a learned potential, and r²SCAN found every structure here, with a cutoff of 330 eV, coarse grids and a held total spin. Energies are single points at those structures, with a free spin and the program's search for lower electronic states, in r²SCAN, r²SCAN+rVV10 and PBEsol at 570 eV, and in HSE06 and DD-PBE0 at 510 eV. (The cutoffs are smooth, and the program's warnings quote their upper ends, 10% higher.) Another method may prefer another site, spin or path than r²SCAN's. DD-PBE0 is PBE0 with 1/ε∞ of exact exchange, here 0.39. A full shell with a wide gap was tested for a magnetic state only in r²SCAN. There is no spin–orbit coupling, and no thermal or zero-point term. A cell's highest filled and lowest empty Kohn–Sham levels are given where they lie at the guest, shifted for its images, which can put them outside the gap.", "cells": "The film is modelled by 6 periodic cells, with no surface, which were chosen from 32 for a low energy, a wide gap and few dangling bonds. First learned NEP potentials quenched them from the melt at a median rate of about 4 K/ps and a chosen density, with springs against gas molecules, and the learned PET-MAD-S 1.6 annealed those. r²SCAN, in an earlier build of our DFT code, then aged each by keeping whichever of over 100 local disturbances lowered it, and r²SCAN+rVV10 relaxed it to zero stress. This record uses 2 of them.", "check_against_measurements": "This film and charge haven't been checked. In the method's main check, which it missed, singly charged ions' barriers in SiO₂ and As₂Se₃ were about a quarter too low. Six looser comparisons were from 56% too low to 31% too high, and four disputed or doubtful measurements were missed by factors of 2 to 9.", "known_errors": "Cells' barriers scatter by a median 21% of their mean. A missed chain leaves a barrier too high, and a missed site too low. Searched twice as hard from another seed, 11 barriers under 2.8 eV moved by a mean of 7% (37% at worst). Higher ones are usually too high: 11 moved by a mean of 12% (39% at worst), mostly downwards. The RPA, at r²SCAN's structures, differed from 113 full shells' barriers by a mean of 4%, and VASP's r²SCAN from 14 barriers by 1%. In cells four times as large, 9 barriers at charge +1 moved by a mean of 1.4%, and 3 other saddles weren't found again. Real films have rarer and deeper traps, and other defects, than a few small cells do.", "film_alone": {"atoms_in_a_cell": {"N": 20, "O": 50, "Si": 40}, "density_g_per_cm3": 2.5, "r²SCAN_permittivity_at_Γ_as_a_median_of_three_cells": {"static": 4.71, "optical": 2.55}, "gap_at_Γ_eV": {"r²SCAN": 4.7, "r²SCAN+rVV10": 4.6, "PBEsol": 4.09, "HSE06": 5.65, "DD-PBE0": 7.7}}, "definitions": "A cell's barrier is the highest top on the lowest chain of hops found that takes the guest from its lowest site to a site at least 10 Å away, and counts from the lowest site. The search, in r²SCAN, pulled the guest from the low sites in many directions, ran elastic bands between some of them, converged the saddles that mattered, and relaxed to both sides of each. The other methods were run only at the first site and r²SCAN's one or two highest tops, so they can miss their own highest. It's that atom's own barrier, with no field and no other defect. The charge is the whole cell's, and the barrier has no correction for its images. The film's strain energy is that of its atoms as they stand, with the guest taken away, over the untouched film. Its lasting change compares the last site with the first, each emptied and relaxed. Two of the film's atoms count as bonded up to 0.33 Å over their covalent radii's sum, unless both are Si, Ge, B or P and they share two or more N, O or C neighbours. A bond is listed as broken or made only if their distance also changes by over 0.5 Å, and a metal's contacts with metals, Si or Ge aren't listed.", "this_charge's_mean_energy_over_the_stablest_at_mid-gap_eV": {"r²SCAN": 0.57, "HSE06": 0.0}, "mean_barrier_eV": {"r²SCAN": 1.84, "r²SCAN+rVV10": 1.83, "PBEsol": 2.06, "HSE06": 1.74, "DD-PBE0": 1.64}, "methods_spread_percent_of_r²SCAN's": 23, "methods_agree_on_the_cells'_order": true, "rates": {"about": "log₁₀ of the rate a second of such a move, from each method's mean barrier, with an assumed prefactor of 10¹³ a second, no field, and the film and the charge unchanged. An error of 0.2 eV is 1.5 powers of ten at 400 °C.", "100 °C": {"r²SCAN": -11.9, "r²SCAN+rVV10": -11.7, "PBEsol": -14.8, "HSE06": -10.5, "DD-PBE0": -9.1, "r²SCAN's_slowest_and_fastest_cells": [-15.2, -8.5]}, "400 °C": {"r²SCAN": -0.8, "r²SCAN+rVV10": -0.7, "PBEsol": -2.4, "HSE06": 0.0, "DD-PBE0": 0.7, "r²SCAN's_slowest_and_fastest_cells": [-2.6, 1.1]}}, "by_cell": {"cell 1": {"search": "246 pulls and 16 bands met 74 sites and 22 converged saddles, in 6,699 force calls, of which the last 3,708 gained little or nothing.", "barrier_eV": {"r²SCAN": 1.59, "r²SCAN+rVV10": 1.6, "PBEsol": 1.88, "HSE06": 1.54, "DD-PBE0": 1.43}, "r²SCAN": {"lowest_site": {"film's_bonds_changed": "none", "neighbours_Å": "N 2.02, N 2.13, O 2.16", "guest's_Bader_charge_e": 0.69, "cell's_moment_μB": 1.0, "guest's_Hirshfeld_moment_μB": 0.95, "highest_filled_level": {"over_the_film's_valence_edge_eV": 1.26, "share_on_the_guest": 0.91}, "lowest_empty_level": {"over_the_film's_valence_edge_eV": 3.05, "share_on_the_guest": 0.83}, "film's_strain_energy_eV": 0.6, "atoms_within_3.6_Å_of_the_guest_xyz": "N -0.26 -1.34 1.49; N -0.06 1.16 -1.79; O -1.60 1.44 0.21; Si -1.76 1.42 -1.44; Si 0.38 -0.33 -2.71; N 1.08 -1.70 -1.95; Si -1.05 -2.73 0.76; Si -1.91 -1.07 2.27; O -2.71 0.15 -1.78; O 1.02 0.10 3.23; Si -2.88 1.37 1.21; Si 0.29 -1.32 3.18; O -2.55 -2.10 1.18; O -2.52 0.39 2.42; N -0.99 -3.28 -0.86"}, "highest_top": {"distance_from_the_lowest_site_Å": 7.6, "film's_bonds_changed_since_then": "none", "neighbours_Å": "O 2.04, O 2.08, O 2.37, N 2.53", "guest's_Bader_charge_e": 0.76, "cell's_moment_μB": 1.0, "guest's_Hirshfeld_moment_μB": 0.95, "highest_filled_level": {"over_the_film's_valence_edge_eV": 1.33, "share_on_the_guest": 0.93}, "lowest_empty_level": {"over_the_film's_valence_edge_eV": 2.79, "share_on_the_guest": 0.85}, "film's_strain_energy_eV": 0.65, "atoms_within_3.6_Å_of_the_guest_xyz": "O -1.06 1.63 -0.60; O 0.12 -2.04 -0.38; O -2.13 -1.01 -0.21; N 0.69 0.15 2.43; Si -1.25 -2.16 0.51; Si -0.09 2.84 -0.07; O -0.78 -2.00 2.04; O 0.19 2.64 1.52; Si -0.76 -0.67 2.93; O 0.27 1.05 -2.93; O -2.01 0.26 2.42; Si -2.32 1.55 -1.71; N 1.29 2.82 -1.06; O 2.77 -1.41 1.12; Si 2.20 -0.78 2.50; Si 0.54 1.86 2.89; Si 0.94 -3.24 -1.16"}, "hops": [{"top_eV": 1.45, "neighbours_at_the_top_Å": "O 2.02, O 2.17, O 2.47, O 2.49", "next_site_eV": 0.81, "neighbours_there_Å": "N 1.96, O 1.99", "guest_moves_Å": 3.8, "film's_largest_move_Å": 0.2, "lesser_sites_passed": 2}, {"top_eV": 1.58, "neighbours_at_the_top_Å": "O 1.98, O 2.34, O 2.40", "next_site_eV": 0.99, "neighbours_there_Å": "O 2.05, O 2.07, N 2.20", "guest_moves_Å": 4.5, "film's_largest_move_Å": 0.2}, {"top_eV": 1.58, "neighbours_at_the_top_Å": "O 1.99", "next_site_eV": 1.16, "neighbours_there_Å": "O 2.02, O 2.05, O 2.12", "guest_moves_Å": 3.8, "film's_largest_move_Å": 0.3, "lesser_sites_passed": 1}, {"top_eV": 1.59, "neighbours_at_the_top_Å": "O 2.04, O 2.08, O 2.37, N 2.53", "next_site_eV": 1.09, "neighbours_there_Å": "O 2.01, O 2.03, O 2.11, O 2.18", "guest_moves_Å": 3.2, "film's_largest_move_Å": 0.4, "lesser_sites_passed": 4}, {"top_eV": 1.47, "neighbours_at_the_top_Å": "O 1.99, O 2.07, O 2.08, O 2.31", "next_site_eV": 0.85, "neighbours_there_Å": "O 2.10, O 2.10, N 2.12, O 2.13", "guest_moves_Å": 2.0, "film's_largest_move_Å": 0.3}, {"top_eV": 1.15, "neighbours_at_the_top_Å": "O 2.03, N 2.04, O 2.44", "next_site_eV": 0.8, "neighbours_there_Å": "N 1.98, O 2.07", "guest_moves_Å": 3.3, "film's_largest_move_Å": 0.3, "lesser_sites_passed": 1}], "film's_bonds_changed_at_the_end": "none", "lasting_change_in_the_film_eV": 0.0}}, "cell 2": {"search": "163 pulls and 11 bands met 85 sites and 15 converged saddles, in 5,109 force calls, of which the last 3,988 gained little or nothing.", "barrier_eV": {"r²SCAN": 2.09, "r²SCAN+rVV10": 2.06, "PBEsol": 2.23, "HSE06": 1.94, "DD-PBE0": 1.85}, "r²SCAN": {"lowest_site": {"film's_bonds_changed": {"broken": {"Si–N": 2, "Si–O": 1}, "made": {"Si–N": 1, "Si–O": 2}}, "neighbours_Å": "N 1.91, N 2.00, O 2.10, Si 2.33", "guest's_Bader_charge_e": 0.66, "cell's_moment_μB": 1.0, "guest's_Hirshfeld_moment_μB": 0.98, "highest_filled_level": {"over_the_film's_valence_edge_eV": 0.38, "share_on_the_guest": 0.8}, "lowest_empty_level": {"over_the_film's_valence_edge_eV": 2.0, "share_on_the_guest": 0.8}, "film's_strain_energy_eV": 0.91, "atoms_within_3.6_Å_of_the_guest_xyz": "N -1.58 1.03 -0.34; N 1.75 -0.95 0.16; O 0.40 0.64 1.96; Si 1.90 0.67 1.16; Si -2.15 1.03 -1.90; Si -2.69 1.33 0.91; Si 2.41 -1.56 -1.41; Si -0.68 0.98 3.14; N 0.53 2.85 -1.71; N 2.42 2.34 0.74; O -1.09 1.37 -3.09; O 1.61 0.89 -3.05"}, "highest_top": {"distance_from_the_lowest_site_Å": 10.3, "film's_bonds_changed_since_then": "none", "neighbours_Å": "O 2.04, O 2.18, O 2.39, Si 2.64", "guest's_Bader_charge_e": 0.78, "cell's_moment_μB": 1.0, "guest's_Hirshfeld_moment_μB": 0.98, "highest_filled_level": {"over_the_film's_valence_edge_eV": 0.75, "share_on_the_guest": 0.91}, "lowest_empty_level": {"over_the_film's_valence_edge_eV": 2.23, "share_on_the_guest": 0.9}, "film's_strain_energy_eV": 0.69, "atoms_within_3.6_Å_of_the_guest_xyz": "O 1.44 -0.28 -1.42; O -0.35 -1.40 1.63; O -0.78 1.80 -1.37; N -0.27 2.21 1.37; Si -1.41 2.22 0.10; O -2.48 1.06 0.52; O 1.41 -2.38 0.08; Si 2.19 -1.78 -1.21; Si 0.21 -2.89 1.05; N -2.72 -1.32 -0.78; Si 1.32 2.10 2.15; Si -3.20 -0.42 0.58; O -0.46 -2.47 -2.12; Si 1.66 0.77 -2.74; Si -1.56 -1.25 2.79; Si -1.75 -2.79 -1.15"}, "hops": [{"top_eV": 0.77, "neighbours_at_the_top_Å": "N 1.87, N 1.97, O 2.37, Si 2.50", "next_site_eV": 0.35, "neighbours_there_Å": "N 1.91, O 2.05, N 2.08, Si 2.35, N 2.43, Si 2.46", "guest_moves_Å": 1.7, "film's_largest_move_Å": 0.2, "lesser_sites_passed": 1}, {"top_eV": 1.72, "neighbours_at_the_top_Å": "N 2.01, O 2.01", "next_site_eV": 1.31, "neighbours_there_Å": "O 1.96, N 2.01, O 2.12", "guest_moves_Å": 3.1, "film's_largest_move_Å": 0.2}, {"top_eV": 1.48, "neighbours_at_the_top_Å": "O 2.01, N 2.03, O 2.23", "next_site_eV": 1.32, "neighbours_there_Å": "N 2.04, O 2.10, O 2.19, O 2.44", "guest_moves_Å": 1.0, "film's_largest_move_Å": 0.3}, {"top_eV": 1.76, "neighbours_at_the_top_Å": "O 1.95, O 2.00, N 2.42, Si 2.54", "next_site_eV": 1.54, "neighbours_there_Å": "O 1.97, O 2.01, O 2.07", "guest_moves_Å": 2.0, "film's_largest_move_Å": 0.4}, {"top_eV": 1.87, "neighbours_at_the_top_Å": "O 1.95, O 2.24, O 2.48", "next_site_eV": 1.18, "neighbours_there_Å": "N 1.94, O 2.06, O 2.15", "guest_moves_Å": 3.4, "film's_largest_move_Å": 0.3, "lesser_sites_passed": 1}, {"top_eV": 2.09, "neighbours_at_the_top_Å": "O 2.04, O 2.18, O 2.39, Si 2.64", "next_site_eV": 1.24, "neighbours_there_Å": "O 2.10, O 2.13, N 2.14, O 2.19", "guest_moves_Å": 4.0, "film's_largest_move_Å": 0.2, "lesser_sites_passed": 3}], "film's_bonds_changed_at_the_end": "none", "lasting_change_in_the_film_eV": 0.0}}}, "run_times": ["further relaxations at one charge, in r²SCAN at the searches' cutoff, in our DFT code, 2 runs (111 atoms): 131 to 158 s each on one H100.", "a stretch of the search for hops, in r²SCAN at the searches' cutoff, in our DFT code, 2 runs (111 atoms): 1,404 to 2,066 s each on one H100.", "single points in r²SCAN, with the search for lower states, in our DFT code, 7 runs (110 to 111 atoms): 106 to 528 s each on 8 vCPUs (AMD EPYC 9755).", "single points in r²SCAN, then r²SCAN+rVV10, then PBEsol, with the search for lower states, in our DFT code, 5 runs (111 atoms): 150 to 304 s each on 8 vCPUs (AMD EPYC 9755).", "single points in HSE06, then DD-PBE0, with the search for lower states, in our DFT code, 5 runs (111 atoms): 27 to 41 s each on one H100.", "relaxations of the film with the guest taken out, in r²SCAN at the searches' cutoff, in our DFT code, 2 runs (110 atoms): 102 to 121 s each on 4 vCPUs (AMD EPYC 9755).", "bands that could complete a lower chain, in r²SCAN at the searches' cutoff, in our DFT code (111 atoms): 102 s on one H100."]}